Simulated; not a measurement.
{"formula": "C24H26N2O14Zn2", "space_group": "P-1", "property": "electric field gradients and quadrupole couplings", "method": {"name": "r²SCAN+rVV10", "program": "dft", "known_error": "In our tests on 74 crystals, 83 quadrupole couplings of various elements lay typically 10% from the measured ones, and within 25% four times in five, though small ones can be far off."}, "notes": ["The gradients are for atoms at rest. Vzz is the tensor's principal value of largest size. A coupling is the size of eQVzz/h, for the isotope's tabulated quadrupole moment Q (Stone, IAEA, INDC(NDS)-0833, 2021). A site's number counts its element's sites in the structure's order.", "Our tests had no ²H, and no ¹⁴N in a molecule. Where water or a CH₃, NH₃ or NH₄ group turns, a measured coupling is an average, and can be far smaller.", "The remaining notes are on the crystal's structure and ground state.", "The gap in r²SCAN+rVV10 is typically 20 to 30% too narrow, by our tests."], "caution": "Some of these results are doubtful; see the notes after them.", "values": {"sites": {"N": {"Vzz_1e21_V_per_m2": -6.22, "asymmetry": 0.16, "Vzz_axis": "at 59° to its shortest bond (to C)", "isotope": "14N", "quadrupole_coupling_size_MHz": 3.08, "highest_NQR_line_MHz": 2.43}, "H1": {"Vzz_1e21_V_per_m2": 2.79, "asymmetry": 0.08, "isotope": "2H", "quadrupole_coupling_size_MHz": 0.193, "highest_NQR_line_MHz": 0.148}, "H2": {"Vzz_1e21_V_per_m2": 2.7, "asymmetry": 0.09, "isotope": "2H", "quadrupole_coupling_size_MHz": 0.186, "highest_NQR_line_MHz": 0.144}, "H3": {"Vzz_1e21_V_per_m2": 2.99, "asymmetry": 0.12, "isotope": "2H", "quadrupole_coupling_size_MHz": 0.207, "highest_NQR_line_MHz": 0.161}, "H4": {"Vzz_1e21_V_per_m2": 2.72, "asymmetry": 0.08, "isotope": "2H", "quadrupole_coupling_size_MHz": 0.188, "highest_NQR_line_MHz": 0.145}, "H5": {"Vzz_1e21_V_per_m2": 2.45, "asymmetry": 0.14, "isotope": "2H", "quadrupole_coupling_size_MHz": 0.169, "highest_NQR_line_MHz": 0.133}, "H6": {"Vzz_1e21_V_per_m2": 2.75, "asymmetry": 0.08, "isotope": "2H", "quadrupole_coupling_size_MHz": 0.19, "highest_NQR_line_MHz": 0.146}, "H7": {"Vzz_1e21_V_per_m2": 2.65, "asymmetry": 0.08, "isotope": "2H", "quadrupole_coupling_size_MHz": 0.183, "highest_NQR_line_MHz": 0.141}, "H8": {"Vzz_1e21_V_per_m2": 3.23, "asymmetry": 0.13, "isotope": "2H", "quadrupole_coupling_size_MHz": 0.223, "highest_NQR_line_MHz": 0.175}, "H9": {"Vzz_1e21_V_per_m2": 2.65, "asymmetry": 0.04, "isotope": "2H", "quadrupole_coupling_size_MHz": 0.183, "highest_NQR_line_MHz": 0.139}, "H10": {"Vzz_1e21_V_per_m2": 2.75, "asymmetry": 0.04, "isotope": "2H", "quadrupole_coupling_size_MHz": 0.19, "highest_NQR_line_MHz": 0.144}, "H11": {"Vzz_1e21_V_per_m2": 3.47, "asymmetry": 0.12, "isotope": "2H", "quadrupole_coupling_size_MHz": 0.24, "highest_NQR_line_MHz": 0.187}, "H12": {"Vzz_1e21_V_per_m2": 2.76, "asymmetry": 0.11, "isotope": "2H", "quadrupole_coupling_size_MHz": 0.191, "highest_NQR_line_MHz": 0.148}, "H13": {"Vzz_1e21_V_per_m2": 2.55, "asymmetry": 0.11, "isotope": "2H", "quadrupole_coupling_size_MHz": 0.176, "highest_NQR_line_MHz": 0.137}, "Zn": {"Vzz_1e21_V_per_m2": -2.41, "asymmetry": 0.77, "isotope": "67Zn", "quadrupole_coupling_size_MHz": 7.11, "highest_NQR_line_MHz": 1.95}, "C1": {"Vzz_1e21_V_per_m2": 2.84, "asymmetry": 0.9}, "C2": {"Vzz_1e21_V_per_m2": 3.41, "asymmetry": 0.36}, "C3": {"Vzz_1e21_V_per_m2": 3.26, "asymmetry": 0.19}, "C4": {"Vzz_1e21_V_per_m2": 3.27, "asymmetry": 0.19}, "C5": {"Vzz_1e21_V_per_m2": 3.04, "asymmetry": 0.88}, "C6": {"Vzz_1e21_V_per_m2": 3.91, "asymmetry": 0.49}, "C7": {"Vzz_1e21_V_per_m2": 3.9, "asymmetry": 0.21}, "C8": {"Vzz_1e21_V_per_m2": -1.01, "asymmetry": 0.76}, "C9": {"Vzz_1e21_V_per_m2": -3.31, "asymmetry": 0.53}, "C10": {"Vzz_1e21_V_per_m2": 4.09, "asymmetry": 0.41}, "C11": {"Vzz_1e21_V_per_m2": 2.11, "asymmetry": 0.23}, "C12": {"Vzz_1e21_V_per_m2": 1.78, "asymmetry": 0.55}, "O1": {"Vzz_1e21_V_per_m2": -11.3, "asymmetry": 0.61, "isotope": "17O", "quadrupole_coupling_size_MHz": 6.98, "highest_NQR_line_MHz": 1.97}, "O2": {"Vzz_1e21_V_per_m2": -13.1, "asymmetry": 0.3, "isotope": "17O", "quadrupole_coupling_size_MHz": 8.13, "highest_NQR_line_MHz": 2.4}, "O3": {"Vzz_1e21_V_per_m2": 10.6, "asymmetry": 0.45, "isotope": "17O", "quadrupole_coupling_size_MHz": 6.56, "highest_NQR_line_MHz": 1.9}, "O4": {"Vzz_1e21_V_per_m2": 9.93, "asymmetry": 0.9, "isotope": "17O", "quadrupole_coupling_size_MHz": 6.14, "highest_NQR_line_MHz": 1.65}, "O5": {"Vzz_1e21_V_per_m2": -12.0, "asymmetry": 0.9, "isotope": "17O", "quadrupole_coupling_size_MHz": 7.41, "highest_NQR_line_MHz": 1.99}, "O6": {"Vzz_1e21_V_per_m2": 17.7, "asymmetry": 0.78, "isotope": "17O", "quadrupole_coupling_size_MHz": 10.9, "highest_NQR_line_MHz": 3.0}, "O7": {"Vzz_1e21_V_per_m2": -12.9, "asymmetry": 0.45, "isotope": "17O", "quadrupole_coupling_size_MHz": 8.01, "highest_NQR_line_MHz": 2.32}}}, "structure": {"cell": {"a": 7.607, "b": 8.282, "c": 10.552, "alpha": 107.93, "beta": 95.73, "gamma": 92.64}, "sites": [["N", "2i", 0.0819, 0.0972, 0.281], ["H", "2i", 0.0599, 1.0087, 0.604], ["H", "2i", 0.1171, 0.7355, 0.4438], ["H", "2i", 0.1209, 0.3817, 0.8656], ["H", "2i", 0.1587, 0.5115, 0.3183], ["H", "2i", 0.1935, 0.2114, 0.8783], ["H", "2i", 0.212, 0.2282, 0.1747], ["H", "2i", 0.2461, 0.7833, 0.7548], ["H", "2i", 0.2979, 0.0339, 0.9716], ["H", "2i", 0.3009, 0.2399, 0.6538], ["H", "2i", 0.3789, 0.1013, 0.5125], ["H", "2i", 0.4201, 0.1033, 0.8852], ["H", "2i", 0.4363, 0.7917, 0.6246], ["H", "2i", 0.4509, 0.7811, 0.8498], ["Zn", "2i", 0.1364, 0.8558, 0.1774], ["C", "2i", 0.0096, 0.8894, 0.6143], ["C", "2i", 0.017, 0.4163, 0.4538], ["C", "2i", 0.0424, 0.7352, 0.5258], ["C", "2i", 0.1073, 0.4014, 0.342], ["C", "2i", 0.1388, 0.2416, 0.26], ["C", "2i", 0.2264, 0.7119, 0.9299], ["C", "2i", 0.3206, 0.7118, 0.8107], ["C", "2i", 0.4154, 0.2172, 0.5977], ["C", "2i", 0.4209, 0.5277, 0.6175], ["C", "2i", 0.4402, 0.8293, 0.3123], ["C", "2i", 0.4611, 0.6627, 0.5697], ["C", "2i", 0.4605, 0.3631, 0.5479], ["O", "2i", 0.1003, 0.2562, 0.8264], ["O", "2i", 0.1749, 0.5831, 0.9547], ["O", "2i", 0.2075, 0.8638, 0.0067], ["O", "2i", 0.2833, 0.7575, 0.2954], ["O", "2i", 0.343, 0.1387, 0.9562], ["O", "2i", 0.3385, 0.5441, 0.73], ["O", "2i", 0.4779, 0.9411, 0.2603]], "relaxed_in": "r²SCAN+rVV10", "starting_structure": "a measured one from the Crystallography Open Database"}, "ground_state": {"method": "r²SCAN+rVV10", "program": "dft", "energy_above_hull_meV_per_atom": 169, "magnetic_order": "none"}, "notes_on_the_results": {"notes": ["By Löwdin's projections, N's p orbital along the axis of Vzz holds 1.58 electrons, and the two across it 1.21 each on average. These counts move charge from anions to cations, so they compare only between sites with like neighbours, and to about 0.03 electron. In our tests such counts followed large changes of a gradient, but not always those of about 10%.", "Where the asymmetry is near 1, Vzz's sign and axis say little."]}, "run_times": {"this_property": ["r²SCAN+rVV10 single point with electric field gradients (68 atoms, 72 k-points): 38 s on 16 vCPUs (AMD EPYC).", "r²SCAN+rVV10 single point (68 atoms, 72 k-points): 63 s on 16 vCPUs (AMD EPYC).", "Together these used 27 vCPU-minutes."]}}